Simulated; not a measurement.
{"formula": "Rb2LaNb2O7Cl", "space_group": "P4/mmm", "property": "phonon spectrum", "method": {"name": "harmonic phonons by finite displacements in r²SCAN", "program": "Our DFT code for the forces and phonopy 4.13 for the interpolation, with our own scripts for the force constants and sums", "known_error": "In our tests of r²SCAN, 11 of 136 crystals with a measured structure had an imaginary mode, and in 7 crystals whose lowest mode was at 20i to 73i cm⁻¹, VASP's lay within 9 cm⁻¹ of it."}, "notes": ["The force constants are from frozen waves at 8 distinct wavevectors, on a superlattice that is at least 10 Å across.", "The LO–TO splitting is from Born charges and ε∞ found by perturbation theory in our DFT code with r²SCAN.", "The zone's boundary is listed only where a wave doubles the cell.", "The dispersion's lines are in the reciprocal axes of the conventional cell, and run from Γ up to the wave that doubles the primitive cell. A point with * is interpolated, which is least sure for the lowest branches, and can make a real mode imaginary. At ζ = 0 the longitudinal modes have their shift for that direction.", "A negative frequency is an imaginary one.", "The remaining notes are on the crystal's structure and ground state.", "The gap in r²SCAN is typically 20 to 30% too narrow, by our tests."], "caution": "Some of these results are doubtful; see the notes after them.", "structure": {"cell": {"a": 3.886, "c": 15.077}, "sites": [["Rb", "2g", 0, 0, 0.3669], ["La", "1a", 0, 0, 0], ["Nb", "2h", 0.5, 0.5, 0.1518], ["O", "1c", 0.5, 0.5, 0], ["O", "2h", 0.5, 0.5, 0.2694], ["O", "4i", 0, 0.5, 0.1233], ["Cl", "1d", 0.5, 0.5, 0.5]], "relaxed_in": "r²SCAN", "starting_structure": "a measured one from the Crystallography Open Database"}, "values": {"has_imaginary_modes": true, "most_imaginary_frequency_cm-1": -124, "most_imaginary_at": "A", "highest_frequency_cm-1": 930, "optical_frequencies_at_gamma_cm-1": [32, 32, 47, 47, 56, 56, 60, 94, 94, 95, 101, 101, 140, 143, 161, 161, 181, 182, 182, 189, 189, 197, 197, 249, 249, 277, 305, 451, 469, 526, 600, 600, 612, 612, 875, 930], "frequencies_at_zone_boundary_cm-1": {"A": [-124, -124, -97, -52, 49, 65, 79, 79, 79, 79, 107, 112, 112, 117, 134, 134, 136, 136, 154, 200, 200, 204, 337, 337, 347, 347, 364, 364, 417, 426, 434, 434, 453, 572, 579, 808, 808, 901, 906], "M": [-124, -124, -97, -52, 49, 65, 79, 79, 79, 79, 107, 112, 112, 116, 134, 134, 135, 135, 155, 200, 200, 204, 337, 337, 347, 347, 364, 364, 417, 426, 434, 434, 453, 572, 579, 807, 810, 901, 906], "X": [-62, 43, 46, 54, 68, 68, 78, 81, 85, 93, 97, 107, 112, 118, 140, 145, 146, 186, 189, 194, 216, 243, 263, 267, 296, 304, 315, 345, 372, 383, 398, 463, 504, 579, 592, 782, 783, 872, 884], "R": [-60, 43, 46, 54, 67, 68, 79, 81, 84, 95, 97, 107, 107, 126, 131, 136, 161, 187, 189, 194, 214, 243, 263, 267, 296, 304, 315, 345, 372, 383, 398, 463, 504, 579, 592, 781, 783, 872, 883], "Z": [14, 14, 27, 27, 34, 47, 47, 58, 58, 58, 93, 93, 101, 102, 102, 143, 161, 161, 171, 181, 182, 182, 189, 189, 197, 197, 249, 249, 277, 305, 465, 469, 562, 600, 600, 612, 612, 928, 930]}, "dispersion_cm-1": {"(ζ, 0, 0)": {"ζ = 0": [0, 0, 0, 32, 33, 47, 47, 56, 60, 82, 94, 95, 101, 101, 101, 139, 143, 161, 180, 181, 182, 182, 189, 197, 197, 244, 249, 277, 305, 401, 451, 469, 526, 600, 600, 612, 760, 875, 930], "ζ = 1/4*": [34, 42, 46, 47, 58, 63, 73, 76, 81, 89, 91, 113, 116, 123, 131, 144, 156, 171, 192, 195, 200, 211, 222, 224, 252, 267, 292, 304, 342, 376, 385, 482, 493, 594, 605, 750, 784, 871, 908], "ζ = 1/2": [-62, 43, 46, 54, 68, 68, 78, 81, 85, 93, 97, 107, 112, 118, 140, 145, 146, 186, 189, 194, 216, 243, 263, 267, 296, 304, 315, 345, 372, 383, 398, 463, 504, 579, 592, 782, 783, 872, 884]}, "(ζ, ζ, 0)": {"ζ = 0": [0, 0, 0, 32, 33, 47, 47, 56, 60, 82, 94, 95, 101, 101, 101, 139, 143, 161, 180, 181, 182, 182, 189, 197, 197, 244, 249, 277, 305, 401, 451, 469, 526, 600, 600, 612, 760, 875, 930], "ζ = 1/4": [20, 49, 52, 62, 66, 66, 70, 79, 84, 115, 117, 118, 123, 126, 130, 130, 153, 158, 163, 170, 174, 262, 270, 277, 280, 284, 291, 313, 376, 387, 388, 470, 480, 589, 600, 791, 797, 877, 898], "ζ = 1/2": [-124, -124, -97, -52, 49, 65, 79, 79, 79, 79, 107, 112, 112, 116, 134, 134, 135, 135, 155, 200, 200, 204, 337, 337, 347, 347, 364, 364, 417, 426, 434, 434, 453, 572, 579, 807, 810, 901, 906]}, "(0, 0, ζ)": {"ζ = 0": [0, 0, 0, 32, 32, 47, 47, 56, 56, 76, 94, 94, 95, 101, 101, 143, 161, 161, 171, 181, 182, 182, 189, 189, 197, 197, 249, 249, 277, 305, 465, 469, 562, 600, 600, 612, 612, 928, 930], "ζ = 1/4*": [9, 9, 21, 30, 30, 47, 47, 57, 57, 68, 94, 94, 99, 102, 102, 143, 161, 161, 171, 181, 182, 182, 189, 189, 197, 197, 249, 249, 277, 305, 465, 469, 562, 600, 600, 612, 612, 928, 930], "ζ = 1/2": [14, 14, 27, 27, 34, 47, 47, 58, 58, 58, 93, 93, 101, 102, 102, 143, 161, 161, 171, 181, 182, 182, 189, 189, 197, 197, 249, 249, 277, 305, 465, 469, 562, 600, 600, 612, 612, 928, 930]}}, "density_of_states": {"bin_width_cm-1": 50, "percent_of_modes": [5, 19, 17, 10, 6, 6, 7, 5, 3, 4, 0, 4, 1, 0, 0, 3, 1, 4, 1], "percent_imaginary": 2.3}, "mean_frequency_cm-1": null, "zero_point_energy_meV_per_atom": null, "vibrational_entropy_J_per_K_mol_atoms": null, "isochoric_heat_capacity_J_per_K_mol_atoms": null}, "ground_state": {"method": "r²SCAN", "program": "our DFT code", "energy_above_hull_meV_per_atom": 19, "magnetic_order": "none"}, "notes_on_the_results": {"notes": ["There are imaginary modes at 4 of the 8 wavevectors that were calculated. The lowest calculated mode is 124i cm⁻¹ at A. It has 84% of its kinetic energy on O and 16% on La. O moves furthest. So the crystal would distort at 0 K, unless zero-point motion prevents it. Heat can make such a structure stable, which harmonic phonons can't show.", "The optical frequencies at Γ are without the shift of the longitudinal modes, which takes none above the highest.", "The sums over the modes don't count as values, since they need every mode to be real. With every imaginary mode, which is 2.3% of all, taken as a real one of the same size, the sums over the zone give a mean frequency of 279 cm⁻¹, a zero-point energy of 51.8 meV per atom, and at 298 K an entropy of 29.4 and a heat capacity of 20.7 J/(K·mol of atoms). The lowest gap in the spectrum runs from 562 to 572 cm⁻¹."]}, "run_times": {"this_property": ["Our DFT code, r²SCAN single point (13 atoms, 128 k-points): 17 s on 4 vCPUs (AMD EPYC).", "Our DFT code, r²SCAN single point, 56 runs: from 8 s (13 atoms, 128 k-points) to 46 s (52 atoms, 32 k-points) on 16 vCPUs, summing to 21 min.", "Our DFT code, r²SCAN DFPT permittivity and Born charges with their ground state (13 atoms, 64 k-points, further k-points of its own for the field's response): 55 s on 4 vCPUs (Intel Xeon Platinum 8175M).", "phonopy, phonon spectrum and thermal properties from given force constants (13 atoms): 2 s on 4 vCPUs (AMD EPYC).", "phonopy, phonon density of states from given force constants (13 atoms): 1 s on 4 vCPUs (AMD EPYC).", "phonopy, phonon dispersion from given force constants (13 atoms): 1 s on 4 vCPUs (AMD EPYC).", "Together these used 5.7 vCPU-hours."]}}